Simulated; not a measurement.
{"formula": "NbPd6Te", "space_group": "P4/mmm", "property": "plasma frequency and Fermi velocity", "method": {"name": "r²SCAN", "program": "The DFT code and BoltzTraP2 26.3.1", "known_error": "In our tests on 28 metals, its plasma frequencies missed the measured ones by 13% in the median and were mostly too high, most of all in the magnets Fe and FeSn, at 1.7 and 2.6 times the measured."}, "notes": ["BoltzTraP2 interpolated the bands from 385 irreducible k-points. The sums over the Fermi surface are at 300 K, without spin–orbit coupling. The plasma frequency is Drude's, unscreened. All electrons are taken to have one mean free path λ, which isn't calculated. Correlations that make electrons heavier are left out."], "values": {"plasma_frequency_eV": 3.84, "rms_fermi_velocity_1e5_m_per_s": 4.5, "resistivity_times_mean_free_path_1e-16_ohm_m2": 16.2, "lowest_plasma_frequency_eV": 3.83, "highest_plasma_frequency_eV": 3.84, "resistivity_times_mean_free_path_along_best_axis_1e-16_ohm_m2": 15.1, "resistivity_times_mean_free_path_along_worst_axis_1e-16_ohm_m2": 16.7}, "structure": {"cell": {"a": 3.974, "c": 8.196}, "sites": [["Nb", "1a", 0, 0, 0], ["Pd", "1c", 0.5, 0.5, 0], ["Pd", "1d", 0.5, 0.5, 0.5], ["Pd", "4i", 0, 0.5, 0.2291], ["Te", "1b", 0, 0, 0.5]], "relaxed_in": "r²SCAN", "starting_structure": "a calculated one from the Alexandria database"}, "ground_state": {"method": "r²SCAN", "program": "dft", "energy_above_hull_meV_per_atom": 49, "magnetic_order": "none"}, "notes_on_the_results": {"notes": ["The plasma frequency is 3.84 eV in the ab plane and 3.83 along c, with a root mean square of 3.84. On their own k-mesh, these sums have 0.45 states per eV and atom at the Fermi level.", "The resistivity times λ is 16.7 × 10⁻¹⁶ Ω m² in the ab plane and 15.1 along c, with a harmonic mean of 16.2."]}, "run_times": {"this_property": ["r²SCAN single point with band energies, 2 runs (8 atoms, 384 k-points): 20 s (bands at 72 k-points) and 26 s (bands at 164 k-points) on 4 vCPUs (AMD EPYC).", "r²SCAN single point with band energies, 3 runs (8 atoms, 384 k-points): from 14 s (bands at 385 k-points) to 15 s (bands at 320 k-points) on 16 vCPUs (AMD EPYC), summing to 44 s.", "BoltzTraP2, band interpolation and Boltzmann transport, 3 runs (8 atoms, 4 bands): from 7 s (72 irreducible k-points) to 7 s (385 irreducible k-points) on 4 vCPUs (AMD EPYC), summing to 21 s.", "Together these used 16 vCPU-minutes."]}}